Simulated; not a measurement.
{"formula": "BaRh2O4", "space_group": "Pmmn", "property": "spin–orbit splittings at the band edges", "method": {"name": "r²SCAN with spin–orbit coupling", "program": "dft", "known_error": "In our tests on 11 semiconductors with no atom heavier than tellurium, r²SCAN's split-off energies were typically 5% under the measured ones (in Carrier and Wei, arXiv:cond-mat/0403409), while its gaps are usually too narrow, and its spin splittings have had only one test against measurement (Sakano et al., arXiv:1205.3005)."}, "notes": ["The bands, and so the gap, were made self-consistent with spin–orbit coupling, with no atom moved.", "The crystal has an inversion, which with time reversal keeps every level twofold, so no band's spins are split.", "Coordinates of k are in the reciprocal axes of the conventional cell.", "The remaining notes are on the crystal's structure and ground state.", "In our tests on compounds of Rh, Ir, Pd, Pt or Au with oxygen or a halogen, the gap in r²SCAN was typically 30 to 50% narrower than HSE06's, which may itself be too wide."], "structure": {"origin_choice": 2, "cell": {"a": 6.231, "b": 11.932, "c": 5.406}, "sites": [["Ba", "2a", 0.25, 0.25, 0.1357], ["Ba", "2b", 0.25, 0.75, 0.455], ["Rh", "4c", 0, 0, 0], ["Rh", "4e", 0.25, 0.0036, 0.4997], ["O", "4e", 0.25, 0.0855, 0.8304], ["O", "4e", 0.25, 0.5813, 0.1652], ["O", "8g", 0.0036, 0.5866, 0.6661]], "relaxed_in": "r²SCAN", "starting_structure": "a guess, made by putting other elements into another crystal's structure, and relaxing or resizing it with learned potentials"}, "values": {"r²SCAN_gap_without_the_coupling_eV": 1.76, "r²SCAN_gap_with_the_coupling_eV": 1.75, "valence_top_at": "Γ", "conduction_bottom_at": "zone-boundary point k = (0, 0, 0.5)", "valence_spin_splitting_meV": 0, "valence_spin_splitting_coefficient_α_eV_Å": 0, "conduction_spin_splitting_meV": 0, "conduction_spin_splitting_coefficient_α_eV_Å": 0}, "ground_state": {"method": "r²SCAN", "program": "dft", "energy_above_hull_meV_per_atom": 1, "magnetic_order": "none"}, "notes_on_the_results": {"notes": ["Without the coupling, neither edge is a threefold level that lies clear of the other bands, so no split-off energy is given."]}, "run_times": {"this_property": ["r²SCAN+SOC single point with band energies (28 atoms, 24 k-points, with a search for the band edges over many further k-points): 30 s on 16 vCPUs (Intel Xeon)."]}}